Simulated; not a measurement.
{"formula": "CaMnSn", "space_group": "P4/nmm", "property": "phonon spectrum", "method": {"name": "harmonic phonons by finite displacements in r²SCAN", "program": "The DFT code for the forces and phonopy 4.13 for the interpolation, with our own scripts for the force constants and sums", "known_error": "In our tests of r²SCAN on magnetic insulators, mostly with a U, the highest optical frequency at Γ, without any longitudinal shift, was typically 1% from the measured one and at worst 35% (17 crystals), and the entropy, which lacks the spins' part, up to 22% too low (4)."}, "notes": ["The force constants are from frozen waves at 6 distinct wavevectors, on a superlattice that is at least 9 Å across.", "On a superlattice under 10 Å across the displacements may be off by 5% or more, since it has few of the long waves on which they rest.", "The sums over the modes are given whether or not the crystal survives to each temperature, and leave out anharmonicity, thermal expansion and the spins' part.", "An instability between the calculated wavevectors could be missed, as could a weak one to a uniform strain.", "The Debye temperature is that of a Debye spectrum with the same mean frequency, and can lie far from the usual one, which rests on the sound waves.", "The dispersion's lines are in the reciprocal axes of the conventional cell, and run from Γ up to the wave that doubles the primitive cell. A point with * is interpolated, which is least sure for the lowest branches, and can make a real mode imaginary. On a superlattice under 10 Å across, a low mode with * can be off by half or more, as one was in our test of HfVGe. Without the LO–TO splitting, its longitudinal modes may be too low at ζ = 0, and any interpolated point is less sure.", "The values leave out spin–orbit coupling.", "The remaining notes are on the crystal's structure and ground state.", "r²SCAN can choose the wrong magnetic order, or give one to a crystal that really has none."], "caution": "Some of these results are doubtful; see the notes after them.", "structure": {"origin_choice": 2, "cell": {"a": 4.507, "c": 7.428}, "sites": [["Ca", "2c", 0.25, 0.25, 0.3267], ["Mn", "2a", 0.75, 0.25, 0], ["Sn", "2c", 0.25, 0.25, 0.7737]], "relaxed_in": "r²SCAN", "starting_structure": "a measured one from the Crystallography Open Database"}, "values": {"has_imaginary_modes": false, "highest_frequency_cm-1": 211, "optical_frequencies_at_gamma_cm-1": [78, 78, 124, 140, 140, 149, 158, 158, 166, 169, 175, 175, 189, 189, 206], "frequencies_at_zone_boundary_cm-1": {"Z": [41, 41, 73, 73, 76, 101, 130, 130, 157, 167, 167, 169, 176, 176, 177, 185, 185, 211], "A": [58, 58, 99, 99, 103, 103, 140, 140, 156, 156, 158, 158, 162, 162, 187, 187, 200, 200], "R": [66, 66, 78, 78, 119, 119, 130, 130, 147, 147, 169, 169, 175, 175, 188, 188, 204, 204], "M": [77, 77, 89, 89, 113, 113, 129, 129, 143, 143, 156, 156, 174, 174, 191, 191, 195, 195], "X": [78, 78, 82, 82, 119, 119, 133, 133, 148, 148, 161, 161, 175, 175, 181, 181, 202, 202]}, "dispersion_cm-1": {"(ζ, 0, 0)": {"ζ = 0": [0, 0, 0, 78, 78, 124, 140, 140, 149, 158, 158, 166, 169, 175, 175, 189, 189, 206], "ζ = 1/8*": [25, 26, 40, 79, 85, 121, 133, 141, 152, 157, 157, 163, 173, 175, 181, 188, 188, 205], "ζ = 1/4*": [48, 49, 73, 82, 100, 115, 127, 142, 148, 154, 155, 167, 173, 178, 184, 184, 191, 203], "ζ = 3/8*": [66, 69, 83, 88, 113, 115, 127, 144, 144, 151, 152, 171, 173, 179, 180, 181, 198, 202], "ζ = 1/2": [78, 78, 82, 82, 119, 119, 133, 133, 148, 148, 161, 161, 175, 175, 181, 181, 202, 202]}, "(ζ, ζ, 0)": {"ζ = 0": [0, 0, 0, 78, 78, 124, 140, 140, 149, 158, 158, 166, 169, 175, 175, 189, 189, 206], "ζ = 1/8*": [35, 38, 52, 86, 86, 119, 130, 142, 151, 152, 160, 166, 170, 177, 184, 185, 189, 204], "ζ = 1/4*": [61, 67, 78, 92, 100, 118, 131, 141, 146, 150, 157, 161, 164, 184, 186, 186, 193, 200], "ζ = 3/8*": [71, 77, 85, 93, 110, 117, 133, 138, 140, 150, 151, 157, 166, 180, 188, 190, 195, 197], "ζ = 1/2": [77, 77, 89, 89, 113, 113, 129, 129, 143, 143, 156, 156, 174, 174, 191, 191, 195, 195]}, "(0, 0, ζ)": {"ζ = 0": [0, 0, 0, 78, 78, 124, 140, 140, 149, 158, 158, 166, 169, 175, 175, 189, 189, 206], "ζ = 1/8*": [15, 15, 24, 78, 78, 121, 138, 138, 153, 159, 159, 166, 169, 175, 175, 189, 189, 207], "ζ = 1/4*": [28, 28, 47, 76, 76, 115, 135, 135, 157, 163, 163, 169, 169, 175, 175, 188, 188, 209], "ζ = 3/8*": [37, 37, 66, 74, 74, 106, 131, 131, 157, 166, 166, 169, 174, 176, 176, 186, 186, 211], "ζ = 1/2": [41, 41, 73, 73, 76, 101, 130, 130, 157, 167, 167, 169, 176, 176, 177, 185, 185, 211]}}, "density_of_states": {"bin_width_cm-1": 20, "percent_of_modes": [0, 1, 4, 10, 9, 8, 11, 16, 18, 18, 5]}, "mean_frequency_cm-1": 140, "mean_frequency_by_element_cm-1": {"Ca": 155, "Mn": 153, "Sn": 112}, "debye_temperature_of_the_mean_frequency_K": 268, "widest_gap_cm-1": 0, "zero_point_energy_meV_per_atom": 26.0, "vibrational_free_energy_meV_per_atom": {"50 K": 25, "100 K": 21, "200 K": -1, "298 K": -34, "600 K": -180, "1000 K": -432}, "vibrational_entropy_J_per_K_mol_atoms": {"50 K": 4.1, "100 K": 13.3, "200 K": 27.7, "298 K": 37.0, "600 K": 54.1, "1000 K": 66.7}, "isochoric_heat_capacity_J_per_K_mol_atoms": {"50 K": 8.6, "100 K": 17.8, "200 K": 22.8, "298 K": 23.9, "600 K": 24.7, "1000 K": 24.9}, "isochoric_specific_heat_at_298_K_J_per_g_K": 0.336, "mean_on_site_force_constant_N_per_m": {"Ca": 59, "Mn": 82, "Sn": 102}, "rms_displacement_along_one_axis_at_298_K_Å": {"Ca": 0.104, "Mn": 0.101, "Sn": 0.094}, "rms_displacement_along_one_axis_at_0_K_Å": {"Ca": 0.054, "Mn": 0.048, "Sn": 0.039}, "rms_displacement_by_axis_at_298_K_Å": {"Ca": {"c": 0.107, "perpendicular to c": 0.103}, "Mn": {"c": 0.094, "perpendicular to c": 0.105}, "Sn": {"c": 0.101, "perpendicular to c": 0.09}}}, "ground_state": {"method": "r²SCAN", "program": "dft", "energy_above_hull_meV_per_atom": 0, "magnetic_order": "antiferromagnetic"}, "notes_on_the_results": {"notes": ["With so small a gap the electrons are smeared by 0.15 eV, as a metal's are, which can put some of them across it.", "The band gap in r²SCAN is too small for Born charges, so the LO–TO splitting is left out near Γ, and the top of each band of modes may be too low. So may the highest frequency, and any gap between the bands may be too wide or not be real.", "The zone's boundary is listed only where a wave doubles the cell. The softest mode there has 59% of its kinetic energy on Sn, 28% on Mn and 13% on Ca, and moves the atoms mostly perpendicular to c.", "The spectrum has no gap wider than 6 cm⁻¹.", "The forces are those of its calculated antiferromagnetic order at 0 K.", "The remaining notes are on the crystal's structure and ground state.", "Calculated moments can open a gap as narrow as this crystal's in one that is really a metal, as r²SCAN's do in TaSe₂, though a real gap may also be wider."]}, "run_times": {"this_property": ["r²SCAN single point, 20 runs (spin-polarised): from 15 s (12 atoms, 288 k-points) to 2.2 min (24 atoms, 144 k-points) on 16 vCPUs (AMD EPYC), summing to 29 min.", "phonopy, phonon spectrum and thermal properties from given force constants (6 atoms): 1 s on 4 vCPUs (AMD EPYC).", "phonopy, phonon density of states from given force constants (6 atoms): 1 s on 4 vCPUs (AMD EPYC).", "phonopy, phonon dispersion from given force constants (6 atoms): 1 s on 4 vCPUs (AMD EPYC).", "Together these used 7.6 vCPU-hours."]}}